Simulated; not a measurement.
{"formula": "Cd2OS", "space_group": "P3m1", "property": "plasma frequency and Fermi velocity", "method": {"name": "r²SCAN", "program": "The DFT code and BoltzTraP2 26.3.1", "known_error": "In our tests on 28 metals, its plasma frequencies missed the measured ones by 13% in the median and were mostly too high, most of all in the magnets Fe and FeSn, at 1.7 and 2.6 times the measured."}, "caution": "Some of these results are doubtful; see the notes after them.", "structure": {"cell": {"a": 3.86, "c": 6.351}, "sites": [["Cd", "1a", 0, 0, 0], ["Cd", "1b", "1/3", "2/3", 0.4311], ["O", "1a", 0, 0, 0.3437], ["S", "1b", "1/3", "2/3", 0.8303]], "relaxed_in": "r²SCAN", "starting_structure": "a calculated one from the Open Quantum Materials Database"}, "values": {"plasma_frequency_eV": null, "rms_fermi_velocity_1e5_m_per_s": null, "resistivity_times_mean_free_path_1e-16_ohm_m2": null}, "ground_state": {"method": "r²SCAN", "program": "dft", "energy_above_hull_meV_per_atom": 139, "magnetic_order": "none"}, "notes_on_the_results": {"notes": ["BoltzTraP2 interpolated the bands from 12728 irreducible k-points. The sums over the Fermi surface are at 300 K, without spin–orbit coupling. The plasma frequency is Drude's, unscreened. All electrons are taken to have one mean free path λ, which isn't calculated. Correlations that make electrons heavier are left out. The figures below failed a check, so they are only a guide, and aren't given as values.", "The plasma frequency is 0.26 eV in the ab plane and 0.21 along c, with a root mean square of 0.24. The root-mean-square velocity is 2.63 × 10⁵ m/s. On their own k-mesh, these sums have 0.007 states per eV and atom at the Fermi level.", "The resistivity times λ is 2400 × 10⁻¹⁶ Ω m² in the ab plane and 5200 along c, with a harmonic mean of 2900. A product of over 999 isn't given as a value, since it is only rough, and the k-mesh's noise can make it far too low.", "With under 0.02 states per eV and atom at the Fermi level the sums are unsure, since the k-meshes may miss or misjudge such small pockets of carriers. The valence and conduction bands overlap by next to nothing, if at all, so the number of carriers depends strongly on the temperature.", "The remaining notes are on the crystal's structure and ground state.", "Another structure of this formula, one from Alexandria in space group I-42d, lies 67 meV per atom below the crystal.", "The ground state's bands, in r²SCAN, touch or overlap only slightly, and that functional can close a real gap."]}, "run_times": {"this_property": ["r²SCAN single point with band energies, 7 runs (4 atoms, 600 k-points): from 15 s (bands at 119 k-points) to 17 s (bands at 320 k-points) on 4 vCPUs (AMD EPYC), summing to 1.9 min.", "r²SCAN single point with band energies, 8 runs (4 atoms, 600 k-points): from 7 s (bands at 806 k-points) to 24 s (bands at 3,182 k-points) on 16 vCPUs (AMD EPYC), summing to 2.5 min.", "BoltzTraP2, band interpolation and Boltzmann transport, 4 runs (4 atoms, 3 bands): from 2 s (119 irreducible k-points) to 27 s (2,214 irreducible k-points) on 4 vCPUs (AMD EPYC), summing to 37 s.", "BoltzTraP2, band interpolation and Boltzmann transport, 2 runs (4 atoms, 3 bands): 3.0 min (6,148 irreducible k-points) and 12 min (12,728 irreducible k-points) on 32 vCPUs (AMD EPYC).", "Together these used 9.0 vCPU-hours."]}}